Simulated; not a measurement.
{"formula": "GaAlSb2", "space_group": "P-4m2", "property": "a dopant's or impurity's charge states, levels and formation energy", "of": {"defect": "Co on Ga's site"}, "series": ["Guests on Ga's site in GaAlSb2 (P-4m2)", "Co on Ga's site in different crystals"], "results": {"r²SCAN+rVV10": {"method": {"name": "r²SCAN+rVV10 supercell at one k-point, searched from several starting structures in PBEsol, corrected for its size, and set against HSE06's band edges, with the energies of the states that are stable or nearly so from a larger supercell of 96 atoms at four k-points", "program": "VASP 6.6.1 for the supercells and the alignment of the band edges, and our DFT code for the host's permittivities, gap in HSE06 and competing phases, with our own scripts for the search, the relaxations and the size correction", "known_error": "As it's run here, against 45 measured levels of 3d metals on a site (19 in Si or Ge), this method was 0.21 eV off on average, or 17% of the gap (101% at worst), and mostly too high, where guessing mid-gap is 24% off. Any that it didn't find in the gap (8) count as at its edge. That missed our pass mark, since it often mistook the change from one guest to another. As it's run here, 30 levels of 3d metals were 0.19 eV from measured ones on average, or 22% of their mean depth, and mostly too high. Any that it didn't find in the gap (1) count as at its edge. The tests of the method as it's run here weren't blind: the calculation, and our rules for which values count, were refined after results on those cases had been seen, though nothing was fitted to them. With earlier builds and no larger supercell, a blind test passed our mark on 28 levels of Ti to Cu, nearly all in tetrahedral semiconductors, whose depths were 0.18 eV from measured ones on average (21% of the mean depth), though both in gaps of over 3.5 eV were 0.8 eV too high. Formation energies were checked only for 8 interstitial 3d metals in Si, and were 0.43 eV (16%) from measured ones on average, and mostly too low.", "formation_energies": "They are VASP's, all raised by 0.02 eV, which is our DFT code's difference from it on single points at a charge of −1, each with its own elements. That is because VASP's PAW files here are lighter."}, "values": {"host_band_gap_in_HSE06_eV": 1.09, "stable_charges": [0, -1], "transition_levels": [{"charges": "0/-1", "above_valence_band_eV": 0.09, "below_conduction_band_eV": 1.0}], "formation_energy_with_fermi_level_at_valence_band_top_eV": {"0": 2.13, "-1": 2.22, "-2": 3.5}, "formation_energy_with_fermi_level_in_mid_gap_eV": 1.67, "growth_for_these_energies": {"favours_the_defect": "most", "chemical_potentials_from_elements_at_0_K_eV": {"Co": -0.62, "Ga": -0.41}, "in_equilibrium_with": ["solid CoSb₃ from the Materials Project", "solid GaSb from the Materials Project", "solid AlSb from the Materials Project", "solid CoAl from the Materials Project"]}, "unpaired_electrons": {"0": 2, "-1": 3}}, "bader_charges": {"method": "Bader's partition of r²SCAN+rVV10's density in our DFT code, on VASP's structures and spins, in units of e. They are usually much smaller than formal charges.", "by_the_cell's_charge": {"0": {"guest": 0.24, "atom_that_it_replaces": 0.4, "nearest_neighbours": [{"element": "Sb", "count": 4, "mean_charge": -1.08, "in_the_perfect_crystal": -1.12}]}, "−1": {"guest": 0.29, "atom_that_it_replaces": 0.4, "nearest_neighbours": [{"element": "Sb", "count": 4, "mean_charge": -1.16, "in_the_perfect_crystal": -1.12}]}}}, "second_code": {"method": "Our DFT code repeated the stable states in r²SCAN+rVV10 as single points on VASP's structures and spins, with its own PAW files and its own energies of the elements. It then searched each for a lower electronic state, with the spin free and the atoms held. The structures, the band edges, any change in a larger supercell and any hydrogen-like estimate are taken from the first calculation, so those aren't checked.", "levels_above_valence_band": {"(0/−1)": {"VASP_eV": 0.09, "dft_eV": 0.08, "difference_as_percent_of_the_gap": -0.9}}, "formation_energy_from_the_elements_in_mid_gap": {"VASP_eV": 1.44, "dft_eV": 1.46, "difference_as_percent": 1.1}, "search_by_charge": {"0": "It found no state more than 0.05 eV lower.", "−1": "It found no state more than 0.05 eV lower."}}}, "HSE06": {"method": {"name": "HSE06 supercell at one k-point, with the atoms relaxed from where r²SCAN+rVV10 left them after a search in PBEsol, and corrected for its size, with r²SCAN+rVV10's changes of energy in a larger supercell of 96 atoms at four k-points", "program": "Our DFT code, after the semilocal runs in VASP 6.6.1, with our own scripts for the search, the relaxations and the size correction", "known_error": "As it's run here, against 45 measured levels of 3d metals on a site (19 in Si or Ge), this method was 0.18 eV off on average, or 16% of the gap (101% at worst), where guessing mid-gap is 24% off. Any that it didn't find in the gap (7) count as at its edge. That missed our pass mark, since it often mistook the change from one guest to another. As it's run here, 30 levels of 3d metals were 0.18 eV from measured ones on average, or 21% of their mean depth. Any that it didn't find in the gap (5) count as at its edge. The tests of the method as it's run here weren't blind: the calculation, and our rules for which values count, were refined after results on those cases had been seen, though nothing was fitted to them."}, "values": {"host_band_gap_eV": 1.09, "stable_charges": [0, -1], "transition_levels": [{"charges": "0/-1", "above_valence_band_eV": 0.08, "below_conduction_band_eV": 1.01, "doubt": "Its hole may be widely spread, which in so small a cell makes it too deep"}]}}, "DD-RSH-CAM": {"method": {"name": "DD-RSH-CAM supercell at one k-point, with the atoms relaxed from where r²SCAN+rVV10 left them after a search in PBEsol, and corrected for its size, with r²SCAN+rVV10's changes of energy in a larger supercell of 96 atoms at four k-points", "program": "Our DFT code, after the semilocal runs in VASP 6.6.1, with our own scripts for the search, the relaxations and the size correction", "known_error": "As it's run here, against 42 measured levels of 3d metals on a site (19 in Si or Ge), this method was 0.23 eV off on average, or 19% of the gap (89% at worst), where guessing mid-gap is 24% off. Any that it didn't find in the gap (7) count as at its edge. That missed our pass mark, since it often mistook the change from one guest to another. It gave no value for 3 more. As it's run here, 27 levels of 3d metals were 0.44 eV from measured ones on average, or 51% of their mean depth. We count that as a miss. Any that it didn't find in the gap (7) count as at its edge. It gave no value for 3 more, which may be the harder ones. The tests of the method as it's run here weren't blind: the calculation, and our rules for which values count, were refined after results on those cases had been seen, though nothing was fitted to them."}, "values": {"host_band_gap_eV": 1.16, "stable_charges": [0, -1], "further_charges_may_be_stable": true, "transition_levels": [{"charges": "0/-1", "above_valence_band_eV": null, "below_conduction_band_eV": null}]}}}, "agreement": "The functionals r²SCAN+rVV10, HSE06 and DD-RSH-CAM agree that this defect can turn negative (an acceptor level), and that it is stable at a charge of 0 and −1. A level counts here however deep it is, and needn't dope the crystal. Further charges may be stable in DD-RSH-CAM. The one level that can be compared is (0/−1): r²SCAN+rVV10 and HSE06 put it 8% and 7% of the way up their gaps, and differ by 1% of the gap. Levels that aren't settled in DD-RSH-CAM are left out of this comparison, and may differ more. These results aren't independent: the hybrids start from r²SCAN+rVV10's structures and spins, or from each other's, and try no other charge, and r²SCAN+rVV10 takes HSE06's band edges.", "formation_energy_from_the_elements_in_mid_gap": {"about": "The guest comes from its element at 0 K, and any atom that it replaces returns to its own, so no compound limits their chemical potentials. The Fermi level is in the middle of HSE06's gap, and each method has its own lowest charge there. The elements have r²SCAN's structures and magnetic orders in each method, but for weak moments and moves worth under 0.05 eV, and any change that r²SCAN found in a larger supercell is added in each. Unless it's noted otherwise, the r²SCAN and rev-vdW-DF2 values are VASP's, shifted by our DFT code's difference from it on single points in r²SCAN. The HSE06 value comes from the same code and supercells as its levels, with no dispersion forces. The rev-vdW-DF2 value comes from single points in VASP on r²SCAN's structures and spins, at each charge within 0.5 eV of the lowest in r²SCAN. HSE06's and rev-vdW-DF2's formation energies haven't been checked against measurements. HSE06's value rests on elemental Co, and a hybrid is poorly suited to a magnetic metal.", "r²SCAN+rVV10": {"program": "VASP, shifted towards our DFT code", "charge": -1, "energy_eV": 1.46}, "HSE06": {"program": "our DFT code", "charge": -1, "energy_eV": 0.65, "by_charge_with_fermi_level_at_valence_band_top_eV": {"0": 1.11, "−1": 1.2}}, "rev-vdW-DF2": {"program": "VASP, shifted towards our DFT code", "charge": -1, "energy_eV": 1.62}, "agreement": {"on_the_sign": "they agree", "spread_eV": 0.97, "spread_as_percent_of_the_mean_size": 78}}, "explaining_quantities": {"about": "These are for the first supercell, and the charges that came out stable, except those whose energy is only an estimate. Each functional relaxes from the last one's structure, and stops once it's predicted to gain under 8 meV more (16 in r²SCAN, after its first step), so distances may be a few hundredths of an Å off its own minimum, or still the last one's. One k-point can split bonds that should be equal, by as much as 6% for a soft centre in a narrow gap, and so a splitting of that size doesn't show a real distortion. A guest's move off its site may be false too. Orbitals are Kohn–Sham ones at the supercell's one k-point, which misses the band edges, and count from that functional's own valence-band top with no correction for the cell's charge, so they aren't transition levels. The nearest atoms needn't all be bonded.", "host_band_edges_on_r²SCAN+rVV10's_structure_with_the_mean_potentials_aligned": {"r²SCAN+rVV10": {"valence_band_top_eV": 0.0, "conduction_band_bottom_eV": 0.73}, "HSE06": {"valence_band_top_eV": -0.23, "conduction_band_bottom_eV": 0.86}}, "host_static_permittivity_in_r²SCAN_principal_values": [13.6, 13.6, 13.6], "r²SCAN+rVV10": {"moments_and_shares": "within VASP's atomic spheres", "nearest_atoms_of_the_replaced_atom_Å": {"Sb": [2.65, 2.65, 2.65, 2.65]}, "by_charge": {"0": {"nearest_atoms_Å": {"Sb": [2.52, 2.53, 2.53, 2.53]}, "guest_off_its_site_Å": 0.04, "largest_move_of_a_host_atom_Å": 0.15, "the_cell's_moment_μB": 2, "moment_on_the_guest_μB": 1.99, "highest_filled_orbital": {"eV": -0.22, "percent_on_the_guest": 15}, "lowest_empty_orbital": {"eV": 0.16, "percent_on_the_guest": 13}}, "-1": {"nearest_atoms_Å": {"Sb": [2.54, 2.55, 2.55, 2.55]}, "guest_off_its_site_Å": 0.03, "largest_move_of_a_host_atom_Å": 0.13, "the_cell's_moment_μB": 3, "moment_on_the_guest_μB": 2.15, "highest_filled_orbital": {"eV": 0.08, "percent_on_the_guest": 11}, "lowest_empty_orbital": {"eV": 1.0, "percent_on_the_guest": 72}}}}, "HSE06": {"moments_and_shares": "Hirshfeld's and Voronoi's, in our DFT code", "nearest_atoms_of_the_replaced_atom_Å": {"Sb": [2.65, 2.65, 2.66, 2.66]}, "by_charge": {"0": {"nearest_atoms_Å": {"Sb": [2.59, 2.59, 2.6, 2.6]}, "guest_off_its_site_Å": 0.01, "largest_move_of_a_host_atom_Å": 0.08, "the_cell's_moment_μB": 2, "moment_on_the_guest_μB": 2.44, "highest_filled_orbital": {"eV": -0.24, "percent_on_the_guest": 5}, "lowest_empty_orbital": {"eV": 0.23, "percent_on_the_guest": 5}}, "-1": {"nearest_atoms_Å": {"Sb": [2.6, 2.6, 2.6, 2.6]}, "guest_off_its_site_Å": 0.01, "largest_move_of_a_host_atom_Å": 0.06, "the_cell's_moment_μB": 3, "moment_on_the_guest_μB": 2.52, "highest_filled_orbital": {"eV": -0.03, "percent_on_the_guest": 4}, "lowest_empty_orbital": {"eV": 1.72, "percent_on_the_guest": 31}}}}, "DD-RSH-CAM": {"moments_and_shares": "Hirshfeld's and Voronoi's, in our DFT code", "nearest_atoms_of_the_replaced_atom_Å": {"Sb": [2.66, 2.66, 2.66, 2.66]}, "by_charge": {"-1": {"is_settled": false, "nearest_atoms_Å": {"Sb": [2.65, 2.66, 2.66, 2.66]}, "guest_off_its_site_Å": 0.01, "largest_move_of_a_host_atom_Å": 0.04, "the_cell's_moment_μB": 3, "moment_on_the_guest_μB": 2.83, "highest_filled_orbital": {"eV": -0.05, "percent_on_the_guest": 3}, "lowest_empty_orbital": {"eV": 1.87, "percent_on_the_guest": 3}}}}}, "structure": {"host": {"relaxed_in": "r²SCAN+rVV10", "relaxed_by": "our DFT code", "cell": {"a": 4.338, "c": 6.129}, "sites": [["Ga", "1a", 0, 0, 0], ["Al", "1c", 0.5, 0.5, 0.5], ["Sb", "2g", 0, 0.5, 0.2487]], "starting_structure": "an ordered model of a disordered alloy, made by putting other elements into a structure from the Materials Project or the Crystallography Open Database and relaxing it with the learned potential PET-OMat"}, "defect_in_r²SCAN+rVV10": {"supercell_vectors_Å": [[-4.338, -8.677, -6.129], [4.338, -8.677, 6.129], [-8.677, 4.338, 6.129]], "the_16_nearest_atoms_from_the_guest_by_charge_Å": {"0": [["Sb", 2.05, 0.0, -1.47], ["Sb", -2.06, 0.0, -1.47], ["Sb", -0.01, 2.07, 1.46], ["Sb", -0.01, -2.08, 1.45], ["Al", 2.15, 2.17, 3.01], ["Al", 2.15, -2.17, 3.01], ["Ga", 0.0, 4.29, -0.06], ["Al", -2.15, -2.17, 3.02], ["Al", -2.16, 2.17, 3.02], ["Ga", 0.0, -4.3, -0.05], ["Ga", 4.3, -0.01, -0.08], ["Ga", -4.31, 0.0, -0.07], ["Al", -2.17, 2.12, -3.09], ["Al", 2.17, 2.13, -3.09], ["Al", 2.17, -2.13, -3.09], ["Al", -2.17, -2.13, -3.09]], "-1": [["Sb", -0.01, 2.1, 1.44], ["Sb", -2.07, 0.0, -1.48], ["Sb", 2.06, 0.0, -1.49], ["Sb", 0.0, -2.1, 1.44], ["Al", 2.13, 2.18, 3.01], ["Al", 2.14, -2.19, 3.01], ["Al", -2.14, 2.18, 3.01], ["Al", -2.14, -2.18, 3.02], ["Ga", 4.3, 0.0, -0.07], ["Ga", -4.31, 0.0, -0.06], ["Ga", 0.0, 4.32, -0.01], ["Ga", 0.0, -4.32, -0.01], ["Al", -2.17, 2.13, -3.07], ["Al", -2.17, -2.13, -3.07], ["Al", 2.18, 2.13, -3.07], ["Al", 2.18, -2.14, -3.07]]}}}, "notes": {"on all the methods": ["Charges from +2 to −4 were calculated, in a supercell of 48 atoms whose images lie 11.5 Å apart. There, at one mean-value k-point, away from Γ, VASP relaxed 55 defect structures with PBEsol, and then, with r²SCAN+rVV10, the best at each charge that the defect held. A relaxation stops, often at its first step in the second functional, once it is predicted to gain under 4 meV more in the first or 8 meV in the second (16 after its first step), and that gain is counted. One that runs out of steps may have up to 50 meV left. The size correction (after Kumagai and Oba) uses a static permittivity of 13.6. Of the structures in PBEsol, 16 began from random distortions, at charges of +1, 0, −1 and −2. Where PBEsol left other forms near the best there, the lowest few were relaxed in r²SCAN+rVV10 too. That stage found no clearly lower state that is counted.", "An electron that might trap itself beside it wasn't sought.", "Only the nearest neighbours are listed, so longer bonds may be left out.", "Every value leaves out spin–orbit coupling, which in r²SCAN+rVV10 narrows the host's gap by 0.21 eV (28%).", "The host was relaxed with its symmetry kept. On a coarser k-mesh that both codes took, VASP's gap with the supercell's PAW files differs from our DFT code's in HSE06 by +0.032 eV (+2.9%), and in DD-RSH-CAM by +0.132 eV (+11.2%). The conduction-band bottom is set by our DFT code's gap, so depths below it from VASP's cells would change by as much against VASP's own.", "DD-RSH-CAM's share of exact exchange comes from the electronic permittivity in r²SCAN, and wasn't made self-consistent. Fitted to the screening in the random-phase approximation on r²SCAN's bands, its inverse range is 1.15 Å⁻¹.", "The search can still miss a lower structure. In 91 settled defects of a random sample, twelve further random starting structures at each charge that they held lowered the least energy at some Fermi level by over 0.1 eV in 11, in r²SCAN's first supercell. The median of those falls was 0.4 eV (17% of the gap), and the largest 1.9 eV. Counting unstable charges too, 27 of 424 states fell by over 0.1 eV. This record's values include no such further random structures.", "To scale any error here, 0.1 eV is 9.1% of this crystal's gap in HSE06. The tests and other runs of ours that the methods' notes cite mostly used earlier builds of the programs."], "on r²SCAN+rVV10": ["Aligned by the mean electrostatic potential, HSE06's valence-band top lies 0.23 eV below r²SCAN+rVV10's, and its conduction-band bottom 0.13 eV above r²SCAN+rVV10's, whose gap is 0.73 eV with the supercell's settings. Unless it is said below, a deep level stays put while those edges move, so its depth changes by that edge's shift.", "With r²SCAN+rVV10, VASP also relaxed the states that are stable or nearly so in a larger supercell, of 96 atoms whose images lie 15.0 Å apart, and corrected them likewise. That changed their energies by +0.06 eV at +1, +0.13 eV at 0, +0.03 eV at −1 and +0.01 eV at −2. In that cell they and the perfect crystal were last relaxed with four k-points in place of one, which by itself changed their energies by up to 0.02 eV, except that a state with a trapped or a widely spread carrier kept one, and takes that change from a state without it. The results include those changes, while the structures are the first cell's. Any other charge takes the change of the nearest one that was repeated. Counting from the valence-band top, the first cell alone gave (0/−1) at 0.19 eV.", "At a charge of 0 the hole has a wide orbital made of the band's own states, so that hole's energy is counted from the valence-band top, and moves with it from r²SCAN to HSE06.", "At a charge of 0, with two unpaired electrons and 88% of the atoms' spin on one Co, it has 4 Sb at 2.53 Å, where Ga had 4 Sb at 2.65 Å. At a charge of −1, with three unpaired electrons and 87% of the atoms' spin on one Co, it has 4 Sb at 2.55 Å, where Ga had 4 Sb at 2.65 Å.", "These energies put the crystal 4 meV per atom above its competing phases of other formulas, which is within the functional's error, so it is taken as level with them, which narrows the chemical potentials' range or fixes them.", "Where Co has a partly filled d or f shell, its levels are less sure, since r²SCAN misplaces such a shell.", "These numbers aren't settled, and are only for information. With the Fermi level at the valence-band top, the formation energy came out at 2.86 eV at a charge of +2.", "With the Fermi level at the valence-band top, the formation energy is 2.34 eV at a charge of +1, 5.64 eV at −3 and 8.12 eV at −4. By these runs those charges are never stable, and in a larger cell the defect may not keep them.", "The chemical potentials rest on energies at 0 K in r²SCAN+rVV10, by our DFT code, of the elements, the host and any competing phases, each relaxed within its symmetry and searched for lower magnetic states in small cells. Those phases were picked from lists of known and predicted crystals by earlier calculations and learned potentials' estimates, so one may have been missed. Unmeasured cells that seem to be only the host with a little of the guest weren't counted."], "on HSE06": ["Our DFT code then relaxed the perfect cell and nine of the defect's structures in HSE06, on the same lattice but without dispersion forces. The perfect cell's atoms moved by up to 0.01 Å, which gained 0.00 eV, and the defect's structures were given the same moves beforehand. The valence-band top and the gap of 1.09 eV are HSE06's by our DFT code for the crystal's own cell, whose atoms were relaxed likewise, but on a k-mesh and with its symmetry kept. That hardly changed the gap.", "A carrier is widely spread in the hybrid. In so small a cell such a hole's exchange with itself and the size correction tend to make its level too deep, and it may really be shallow.", "At each structure's end our DFT code searched for a lower electronic state, with the net spin free. The atoms were held in that search, so it can miss a state that is lower only once they have moved. At a charge of +2 it found a state 0.59 eV lower, with a net moment of 2.0 μB, which isn't counted, since a carrier is in a band or a wide orbital there, which gains too much by exchange with itself in so small a cell. At a charge of −4 it found a state 0.41 eV lower, with a net moment of 0.0 μB, which isn't counted, since a carrier is in a band or a wide orbital there, which gains too much by exchange with itself in so small a cell.", "With r²SCAN+rVV10, VASP also relaxed the states that are stable or nearly so in a larger supercell, of 96 atoms whose images lie 15.0 Å apart, and corrected them likewise. That changed their energies by +0.06 eV at +1, +0.13 eV at 0, +0.03 eV at −1 and +0.01 eV at −2. In that cell they and the perfect crystal were last relaxed with four k-points in place of one, which by itself changed their energies by up to 0.02 eV, except that a state with a trapped or a widely spread carrier kept one, and takes that change from a state without it. HSE06 wasn't run in that cell, and its energies at those charges are given the same changes. Any other charge takes the change of the nearest one that was repeated.", "As the Fermi level rises through the gap, the defect's charge goes from 0 to −1. (0/−1) lies 0.08 eV above the valence-band top and 1.01 eV below the conduction-band bottom. No positive state was found to be stable in the gap (though the crossing (+1/0) lies only 0.23 eV inside the valence band).", "Counting from the valence-band top, the study from r²SCAN+rVV10's energies, in the same gap, has (0/−1) at 0.09 eV.", "At a charge of 0, with two unpaired electrons and 82% of the atoms' spin on one Co, it has 4 Sb at 2.59 Å, where Ga had 4 Sb at 2.65 Å. At a charge of −1, with three unpaired electrons and 84% of the atoms' spin on one Co, it has 4 Sb at 2.60 Å, where Ga had 4 Sb at 2.65 Å.", "In HSE06 some of the charge is in a band at a charge of −3, so that state is left out.", "The defect's own relaxation in HSE06 gained 0.02 eV at +2, 0.08 eV at +1, 0.10 eV at 0, 0.07 eV at −1, 0.06 eV at −2 and 0.01 eV at −4. At a charge of 0 a carrier has a wide orbital, which in so small a cell gains up to 0.09 eV too much by exchange with itself, so it may be bound that much less.", "Where Co has a partly filled d or f shell, its levels are less sure, since its starting structures and spins come from semilocal functionals, and a hybrid too can misplace such a shell."], "on DD-RSH-CAM": ["Our DFT code then relaxed the perfect cell and nine of the defect's structures in DD-RSH-CAM, on the same lattice but without dispersion forces. The perfect cell's atoms moved by up to 0.02 Å, which gained 0.02 eV, and the defect's structures were given the same moves beforehand. The valence-band top and the gap of 1.16 eV are DD-RSH-CAM's by our DFT code for the crystal's own cell, whose atoms were relaxed likewise, but on a k-mesh and with its symmetry kept. That narrowed the gap by 0.01 eV. DD-RSH-CAM's share of exact exchange falls from 100% at short range to 8% at long range, which is the inverse of the crystal's electronic permittivity, and is half way between at 0.4 Å.", "At each structure's end our DFT code searched for a lower electronic state, with the net spin free. The atoms were held in that search, so it can miss a state that is lower only once they have moved. At a charge of −2 it found a state 0.17 eV lower, with a net moment of 2.0 μB, which isn't counted, since a carrier is in a band or a wide orbital there, which gains too much by exchange with itself in so small a cell.", "With r²SCAN+rVV10, VASP also relaxed the states that are stable or nearly so in a larger supercell, of 96 atoms whose images lie 15.0 Å apart, and corrected them likewise. That changed their energies by +0.06 eV at +1, +0.13 eV at 0, +0.03 eV at −1 and +0.01 eV at −2. In that cell they and the perfect crystal were last relaxed with four k-points in place of one, which by itself changed their energies by up to 0.02 eV, except that a state with a trapped or a widely spread carrier kept one, and takes that change from a state without it. DD-RSH-CAM wasn't run in that cell, and its energies at those charges are given the same changes. Any other charge takes the change of the nearest one that was repeated.", "As the Fermi level rises through the gap, the defect's charge goes from 0 to −1. (0/−1) isn't settled: at a charge of 0, a further hole may well be held like the one before it, but this method can't show by how much. It isn't known whether the defect can turn positive.", "Counting from the valence-band top, the study from r²SCAN+rVV10's energies, in HSE06's gap of 1.1 eV, has (0/−1) at 0.09 eV. That puts (0/−1) 1.00 eV below HSE06's conduction-band bottom.", "At a charge of −1, with three unpaired electrons and 94% of the atoms' spin on one Co, it has 4 Sb at 2.66 Å, where Ga had 4 Sb at 2.66 Å.", "In DD-RSH-CAM some of the charge is in a band at a charge of +2, +1, 0, −3 and −4, so those are left out.", "The defect's own relaxation in DD-RSH-CAM gained 0.21 eV at −1 and 0.11 eV at −2.", "Where Co has a partly filled d or f shell, its levels are less sure, since its starting structures and spins come from semilocal functionals, and a hybrid too can misplace such a shell.", "These further numbers aren't settled. A state at a charge of 0 isn't counted, since some of the charge is in a band. If it is counted, then by DD-RSH-CAM's own states, at +2, +1, 0, −1, −2, −3 and −4, (0/−1) lies 0.10 eV above the valence-band top. The energy of so spread a hole depends on the cell. At its one k-point, the perfect crystal's highest filled level lies 0.19 eV below the valence-band top, and the hole gains up to 0.14 eV by exchange with itself."]}, "run_times": ["HSE06 single point, with a search for lower states, in our DFT code (48 atoms): 224 s on 8 vCPUs (AMD EPYC).", "HSE06 relaxation, with a search for lower states, in our DFT code, 10 runs (48 atoms): 520 to 2,550 s each on 8 vCPUs (AMD EPYC, Intel Xeon).", "HSE06 band edges of the host in our DFT code, 2 runs (4 atoms): 9 to 11 s each on 16 vCPUs (AMD EPYC).", "HSE06 relaxation of the host's own cell in our DFT code (4 atoms): 20 s on 8 vCPUs (Intel Xeon).", "DD-RSH-CAM single point, with a search for lower states, in our DFT code (48 atoms): 309 s on 8 vCPUs (AMD EPYC).", "DD-RSH-CAM relaxation, with a search for lower states, in our DFT code, 10 runs (48 atoms): 219 to 7,914 s each on 8 vCPUs (AMD EPYC, Intel Xeon).", "DD-RSH-CAM band edges of the host in our DFT code, 2 runs (4 atoms): 13 to 17 s each on 16 vCPUs (AMD EPYC).", "DD-RSH-CAM relaxation of the host's own cell in our DFT code (4 atoms): 11 s on 8 vCPUs (AMD EPYC).", "HSE06 single point of a reference in our DFT code, 2 runs (2 to 4 atoms): 28 to 239 s each on 8 vCPUs (AMD EPYC).", "r²SCAN+rVV10 single point, with a search for lower states, in our DFT code, 3 runs (48 atoms): 61 to 166 s each on 8 vCPUs (AMD EPYC, Intel Xeon).", "r²SCAN+rVV10 single point of a reference in our DFT code, 2 runs (2 to 4 atoms): 5 to 22 s each on 8 vCPUs (AMD EPYC)."]}